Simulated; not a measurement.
{"formula": "Cr2Rh9Pt", "space_group": "P-1", "property": "relaxed structure and formation energy", "method": {"name": "r²SCAN", "program": "dft", "known_error": "On magnetic metals in our tests, it missed measured formation enthalpies by 0.08 eV per atom and volumes by 2% on average. Its competing phases and elements may have used any of our builds. Put on one zero, their energies agreed within 0.13 meV per atom in nine of ten, but about one magnetic run in fifty ended in another state."}, "notes": ["A learned potential took the relaxation's first steps, and DFT finished it. No distortion of lower symmetry was looked for, except any that an order of spins or orbitals brings, so the crystal may be unstable against one.", "The values with spin–orbit coupling rest on a further run, with no atom moved and the spins started along c. All the others leave it out.", "The hull is built from a list of measured and predicted phases of these elements, in the same method. Most of those were relaxed by a learned potential and then loosely by DFT, which in a few left the potential's cell as it was.", "In our tests the cohesive energies of 22 transition metals missed by 0.4 eV per atom on average, and a compound carries its elements' errors in proportion.", "The states at the Fermi level are averaged over about 0.1 eV.", "A label such as Rh1 counts that element's sites, in the structure's order.", "The formation energy is relative to antiferromagnetic bcc Cr, fcc Rh and fcc Pt.", "Our list of phases has no other structure of this formula, so none was compared.", "r²SCAN puts the magnetic metals Cr, Fe and Co too low in energy beside many of their compounds, so one that has been made can seem unstable, most of all where that element is among its competing phases. In our tests, the formation energies of CoSb, Co₂P, Zr₂Co, HfCo₂, FeGe, FeSi and Cr₃Si lay about 0.1 to 0.2 eV per atom above measured ones, but those of Pt's alloys with Cr or Fe (CrPt₃, FePt, FePt₃ and Fe₃Pt) lay about as far below.", "r²SCAN can give a metal moments that are too large, or that the real one lacks, and can choose the wrong order."], "structure": {"cell": {"a": 4.655, "b": 6.027, "c": 6.579, "alpha": 68.62, "beta": 90, "gamma": 74.98}, "sites": [["Cr", "2i", 0.415, 0.2514, 0.9198], ["Rh", "1a", 0, 0, 0], ["Rh", "2i", 0.0875, 0.2506, 0.5872], ["Rh", "2i", 0.1628, 0.4986, 0.1644], ["Rh", "2i", 0.2526, 0.7546, 0.756], ["Rh", "2i", 0.3319, 0.0038, 0.3278], ["Pt", "1h", 0.5, 0.5, 0.5]], "relaxed_in": "r²SCAN", "before_relaxation": {"source": "a calculated one from the Alexandria database", "space_group": "P-1", "cell": {"a": 4.683, "b": 6.068, "c": 6.614, "alpha": 68.71, "beta": 89.9, "gamma": 75.02}, "sites": [["Cr", "2i", 0.4122, 0.257, 0.9177], ["Rh", "1a", 0, 0, 0], ["Rh", "2i", 0.0894, 0.2481, 0.5885], ["Rh", "2i", 0.1653, 0.4994, 0.1633], ["Rh", "2i", 0.2547, 0.7491, 0.7577], ["Rh", "2i", 0.335, 0.0023, 0.3229], ["Pt", "1h", 0.5, 0.5, 0.5]]}}, "values": {"formation_energy_eV_per_atom": -0.102, "energy_above_hull_meV_per_atom": 29, "cohesive_energy_eV_per_atom": 5.24, "band_gap_eV": 0.0, "states_at_fermi_level_per_eV_per_atom": 1.02, "unenhanced_sommerfeld_coefficient_mJ_per_K2_per_mol_of_atoms": 2.4, "density_g_per_cm3": 12.32, "volume_Å3_per_atom": 13.76, "magnetic_order": "antiferromagnetic", "kind_of_order_is_decided_in_this_method": true, "net_moment_μB_per_formula_unit": 0.0, "formation_energy_with_spin_orbit_eV_per_atom": -0.102, "band_gap_with_spin_orbit_eV": 0.0, "states_at_fermi_level_with_spin_orbit_per_eV_per_atom": 1.02, "dimensions_of_bonding": 3, "is_polar": false, "nearest_neighbours_Å": {"Cr–Rh": 2.62, "Rh–Rh": 2.63, "Rh–Pt": 2.67}, "neighbours": {"Cr": "10 Rh at 2.62 to 2.71 Å, 1 Pt at 2.71 Å and 1 Cr at 2.71 Å [cuboctahedron]", "Rh1": "8 Rh at 2.64 to 2.70 Å and 4 Cr (2 at 2.69 and 2 at 2.70 Å) [cuboctahedron]", "Rh2": "1 Cr at 2.67 Å, 2 Pt at 2.67 and 2.70 Å and 9 Rh at 2.67 to 2.77 Å [cuboctahedron]", "Rh3": "8 Rh at 2.63 to 2.71 Å, 3 Cr (1 at 2.65, 1 at 2.67 and 1 at 2.71 Å) and 1 Pt at 2.71 Å [cuboctahedron]", "Rh4": "2 Cr at 2.62 and 2.71 Å, 9 Rh at 2.64 to 2.77 Å and 1 Pt at 2.74 Å [cuboctahedron]", "Rh5": "2 Cr at 2.64 and 2.70 Å, 9 Rh at 2.65 to 2.74 Å and 1 Pt at 2.72 Å [cuboctahedron]", "Pt": "10 Rh at 2.67 to 2.74 Å and 2 Cr at 2.71 Å [cuboctahedron]"}, "lowest_mixture_of_other_formulas": [{"formula": "Rh", "share_of_atoms": 0.5}, {"formula": "CrRh3", "space_group": "Pm-3m", "share_of_atoms": 0.333, "formation_energy_eV_per_atom": -0.155, "structure_is_from": "the Materials Project"}, {"formula": "CrPt", "space_group": "P4/mmm", "share_of_atoms": 0.167, "formation_energy_eV_per_atom": -0.477, "structure_is_from": "the Materials Project"}], "energy_above_that_mixture_meV_per_atom": 29}, "run_times": {"relaxation_and_ground_state": ["The learned potential PET-OMat, first guess at the structure, which DFT may not use (12 atoms): 8 s on 4 vCPUs (Intel Xeon).", "r²SCAN single point (12 atoms, 60 k-points, spin-polarised): 57 s on 4 vCPUs (AMD EPYC).", "r²SCAN single point (12 atoms, 216 k-points, spin-polarised, light settings): 47 s on 16 vCPUs (AMD EPYC).", "r²SCAN relaxation, 3 runs (spin-polarised): from 33 s (12 atoms, 240 k-points, 5 steps) to 78 s (12 atoms, 576 k-points, 4 steps) on 16 vCPUs (AMD EPYC), summing to 3.0 min.", "r²SCAN single point, 23 runs: from 9 s (12 atoms, 216 k-points, light settings) to 1.7 min (24 atoms, 280 k-points, spin-polarised) on 16 vCPUs, summing to 13 min.", "r²SCAN single point with band energies, 2 runs (24 atoms, 280 k-points, bands at 182 k-points, spin-polarised): 2.0 to 2.2 min each on 16 vCPUs (AMD EPYC).", "r²SCAN single point with density of states (24 atoms, 64 k-points, 512-point k-mesh for the density of states, spin-polarised): 78 s on 16 vCPUs (AMD EPYC).", "r²SCAN+SOC single point with density of states (24 atoms, 64 k-points, 512-point k-mesh for the density of states): 5.7 min on 16 vCPUs (AMD EPYC).", "Together these used 7.4 vCPU-hours."]}}